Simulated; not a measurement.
{"formula": "PuGa6", "space_group": "P4/nbm", "property": "plasma frequency and Fermi velocity", "method": {"name": "r²SCAN", "program": "The DFT code and BoltzTraP2 26.3.1", "known_error": "In our tests on 28 metals, its plasma frequencies missed the measured ones by 13% in the median and were mostly too high, most of all in the magnets Fe and FeSn, at 1.7 and 2.6 times the measured."}, "notes": ["BoltzTraP2 interpolated the bands from 510 irreducible k-points. The sums over the Fermi surface are at 300 K, without spin–orbit coupling. The plasma frequency is Drude's, unscreened. All electrons are taken to have one mean free path λ, which isn't calculated. Correlations that make electrons heavier are left out.", "In reality an actinide's 5f bands are much changed by spin–orbit coupling and by correlation, which are left out, so these figures are only a rough guide wherever those bands reach the Fermi level.", "These are the figures of the magnetic order that is given, and can change much with that order.", "The remaining notes are on the crystal's structure and ground state.", "A partly filled 5f shell has several states in r²SCAN, and a calculation can end in one that is up to 0.1 eV per atom above the lowest, with another gap and another ranking of the magnetic orders. In our tests, r²SCAN's volumes for metals with moments on plutonium ran from 6% too small to 10% too large.", "The ground state's moments on plutonium are the spins alone, without the orbital moments that spin–orbit coupling brings. The real moments on plutonium, and their order, may be quite different, and in many such metals they vanish.", "DFT can miss strong correlation in the 5f bands of plutonium, so the real states at the Fermi level may be quite different.", "r²SCAN can give a metal moments that are too large, or that the real one lacks, and can choose the wrong order."], "values": {"plasma_frequency_eV": 3.01, "rms_fermi_velocity_1e5_m_per_s": 4.01, "resistivity_times_mean_free_path_1e-16_ohm_m2": 23.8, "lowest_plasma_frequency_eV": 2.08, "highest_plasma_frequency_eV": 3.38, "resistivity_times_mean_free_path_along_best_axis_1e-16_ohm_m2": 19.6, "resistivity_times_mean_free_path_along_worst_axis_1e-16_ohm_m2": 41.9}, "structure": {"origin_choice": 2, "cell": {"a": 5.944, "c": 7.66}, "sites": [["Pu", "2c", 0.75, 0.25, 0], ["Ga", "4g", 0.25, 0.25, 0.1583], ["Ga", "8m", 0.0424, 0.9576, 0.3456]], "relaxed_in": "r²SCAN", "starting_structure": "a measured one from the Crystallography Open Database"}, "ground_state": {"method": "r²SCAN", "program": "dft", "energy_above_hull_meV_per_atom": 0, "magnetic_order": "antiferromagnetic"}, "notes_on_the_results": {"notes": ["The plasma frequency is 3.38 eV in the ab plane and 2.08 along c, with a root mean square of 3.01. On their own k-mesh, these sums have 0.42 states per eV and atom at the Fermi level.", "The resistivity times λ is 19.6 × 10⁻¹⁶ Ω m² in the ab plane and 41.9 along c, with a harmonic mean of 23.8."]}, "run_times": {"this_property": ["r²SCAN single point with band energies, 7 runs (14 atoms, 360 k-points, spin-polarised): from 2.0 min (bands at 39 k-points) to 4.5 min (bands at 510 k-points) on 16 vCPUs (AMD EPYC), summing to 23 min.", "BoltzTraP2, band interpolation and Boltzmann transport, 4 runs (14 atoms, 18 bands): from 4 s (39 irreducible k-points) to 7 s (510 irreducible k-points) on 4 vCPUs (Intel Xeon), summing to 21 s.", "Together these used 6.1 vCPU-hours."]}}